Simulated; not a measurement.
{"formula": "NaAc4Co3O12", "space_group": "Im-3", "property": "relaxed structure and formation energy", "method": {"name": "r²SCAN+U (U = 2.3 eV on Co)", "program": "dft", "known_error": "On oxides and halides with a U in our tests, it missed measured formation enthalpies by 0.03 eV per atom and volumes by 1% on average."}, "notes": ["A learned potential took the relaxation's first steps, and DFT finished it. No distortion of lower symmetry was looked for, except any that an order of spins or orbitals brings, so the crystal may be unstable against one.", "The values with spin–orbit coupling rest on a further run, with no atom moved and the spins started along c. All the others leave it out.", "The hull is built from a list of measured and predicted phases of these elements, in the same method. Most of those were relaxed by a learned potential and then loosely by DFT, which in a few left the potential's cell as it was.", "The energies of the metals with a U, and of O₂, F₂ and Cl₂, each have a shift that is fitted to measured formation enthalpies.", "The states at the Fermi level are averaged over about 0.1 eV.", "A label such as O1 counts that element's sites, in the structure's order.", "The formation energy is relative to bcc Na, Co's fitted energy, fcc Ac and O₂'s fitted energy.", "Our list of phases has no other structure of this formula, so none was compared.", "Actinium has no stable isotope, so this crystal is radioactive.", "r²SCAN+U can choose the wrong magnetic order, or give one to a crystal that really has none.", "With a U, an order of the d orbitals can distort a crystal far more than it really does."], "caution": "Some of these results are doubtful; see the notes after them.", "values": {"formation_energy_eV_per_atom": -2.514, "energy_above_hull_meV_per_atom": 22, "band_gap_eV": 0.0, "states_at_fermi_level_per_eV_per_atom": 0.09, "unenhanced_sommerfeld_coefficient_mJ_per_K2_per_mol_of_atoms": 0.21, "density_g_per_cm3": 8.87, "volume_Å3_per_atom": 12.17, "magnetic_order": "ferromagnetic", "kind_of_order_is_decided_in_this_method": true, "net_moment_μB_per_formula_unit": 4.0, "formation_energy_with_spin_orbit_eV_per_atom": -2.509, "band_gap_with_spin_orbit_eV": 0.0, "states_at_fermi_level_with_spin_orbit_per_eV_per_atom": 0.09, "dimensions_of_bonding": 3, "is_polar": false, "nearest_neighbours_Å": {"Co–O": 1.81, "Na–O": 2.13, "Ac–O": 2.78}, "neighbours": {"Na": "6 O at 2.13 Å [NaO₆ octahedron]", "Co": "6 O (2 at 1.81, 2 at 1.94 and 2 at 1.99 Å) [CoO₆ octahedron, uneven bonds]", "Ac": "12 O (6 at 2.78 and 6 at 2.79 Å) [AcO₁₂ cuboctahedron]", "O1": "1 Co at 1.81 Å, 1 Na at 2.13 Å and 4 Ac at 2.79 Å", "O2": "2 Co at 1.94 and 1.99 Å (180° apart) and 4 Ac at 2.78 Å"}, "shortest_distances_of_other_pairs_Å": {"Na–Ac": 3.41, "Co–Ac": 3.41, "Na–Co": 3.93, "Co–Co": 3.93, "Ac–Ac": 3.93}, "lowest_mixture_of_other_formulas": [{"formula": "AcCoO3", "space_group": "C2/c", "share_of_atoms": 0.5, "formation_energy_eV_per_atom": -2.548, "structure_is_by_analogy": true}, {"formula": "Ac2O2(O2)", "space_group": "C2/m", "share_of_atoms": 0.3, "formation_energy_eV_per_atom": -3.186, "structure_is_by_analogy": true}, {"formula": "NaCoO2", "space_group": "R-3m", "share_of_atoms": 0.2, "formation_energy_eV_per_atom": -1.532, "structure_is_from": "the Materials Project"}], "energy_above_that_mixture_meV_per_atom": 22}, "structure": {"cell": {"a": 7.866}, "sites": [["Na", "2a", 0, 0, 0], ["Co", "6b", 0, 0.5, 0.5], ["Ac", "8c", 0.25, 0.25, 0.25], ["O", "12d", 0.2705, 0, 0], ["O", "12e", 0.2467, 0, 0.5]], "relaxed_in": "r²SCAN+U (U = 2.3 eV on Co)", "before_relaxation": {"source": "a calculated one from the Alexandria database", "space_group": "Im-3m", "cell": {"a": 7.977}, "sites": [["Na", "2a", 0, 0, 0], ["Co", "6b", 0, 0.5, 0.5], ["Ac", "8c", 0.25, 0.25, 0.25], ["O", "12d", 0.25, 0, 0.5], ["O", "12e", 0.2701, 0, 0]]}}, "notes_on_the_results": {"notes": ["The crystal's structure is within 0.1 Å of space group Im-3m.", "The crystal's relaxation began in space group Im-3m with 20 atoms in the primitive cell, and didn't keep that symmetry.", "Through its 6 O, Na shares faces with 8 Ac, and corners with 6 Co. Through its 6 O, Co shares faces with 8 Ac, and corners with 2 Na and 4 Co (Co–O–Co 180°). Through its 12 O, Ac shares faces with 2 Na, 6 Co and 6 Ac, and corners with 12 Ac.", "Occupations of the d shells' natural orbitals, out of 1 for each spin, with U = 2.3 eV on Co: Co, majority 1.00 × 3, 0.76, 0.58 and minority 0.99 × 2, 0.42, 0.20, 0.18.", "The electrons with a U may settle in several states, and this is the lowest that a search found in this cell. The orbitals with a U have less symmetry than the starting structure, and the atoms were free to follow.", "The crystal comes out as a metal with its U, which suits insulators: a U favours moments, and an order of charges or orbitals that would open a gap can be missed."]}, "run_times": {"relaxation_and_ground_state": ["The learned potential PET-OMat, first guess at the structure, which DFT may not use (20 atoms): 12 s on 4 vCPUs (AMD EPYC).", "r²SCAN+U single point, 13 runs (20 atoms): from 15 s (3×3×3 k-mesh, spin-polarised, light settings) to 4.6 min (32 k-points, spin-polarised) on 4 vCPUs (Intel Xeon), summing to 18 min.", "r²SCAN+U single point, 11 runs (spin-polarised): from 17 s (20 atoms, 6×6×6 k-mesh, light settings) to 4.8 min (80 atoms, 64 k-points, light settings) on 16 vCPUs (Intel Xeon), summing to 12 min.", "r²SCAN+U search for the lowest filling of the orbitals, 4 runs (20 atoms, spin-polarised, light settings): from 20 s (3×3×3 k-mesh) to 19 min (2×2×2 k-mesh) on 4 vCPUs (Intel Xeon), summing to 40 min.", "r²SCAN+U relaxation, 7 runs (spin-polarised): from 51 s (20 atoms, 6×6×6 k-mesh, 2 steps) to 25 min (40 atoms, 5×5×5 k-mesh, 9 steps) on 16 vCPUs (Intel Xeon), summing to 51 min.", "r²SCAN+U single point with band energies, 2 runs (20 atoms, 8×8×8 k-mesh, spin-polarised): 73 s (bands at 57 k-points) and 74 s (bands at 4 k-points) on 16 vCPUs (Intel Xeon).", "r²SCAN+U single point with density of states (20 atoms, 5×5×5 k-mesh, 10×10×10 k-mesh for the density of states, spin-polarised): 54 s on 16 vCPUs (Intel Xeon).", "r²SCAN+U+SOC single point with density of states (20 atoms, 5×5×5 k-mesh, 10×10×10 k-mesh for the density of states): 21 min on 16 vCPUs (Intel Xeon).", "Together these used 27 vCPU-hours."]}}